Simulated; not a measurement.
{"formula": "BaLu2O4", "space_group": "Pnma", "property": "spin–orbit splittings at the band edges", "method": {"name": "r²SCAN with spin–orbit coupling", "program": "dft", "known_error": "In our tests on 11 semiconductors with no atom heavier than tellurium, r²SCAN's split-off energies were typically 5% under the measured ones (in Carrier and Wei, arXiv:cond-mat/0403409), while its gaps are usually too narrow, and its spin splittings have had only one test against measurement (Sakano et al., arXiv:1205.3005)."}, "notes": ["The bands, and so the gap, were made self-consistent with spin–orbit coupling, with no atom moved.", "The crystal has an inversion, which with time reversal keeps every level twofold, so no band's spins are split.", "r²SCAN puts lutetium's filled 4f level too high, so it may form the valence top here or mix into it, where a real crystal's doesn't.", "The remaining notes are on the crystal's structure and ground state.", "The gap in r²SCAN is typically 20 to 30% too narrow, by our tests."], "caution": "Some of these results are doubtful; see the notes after them.", "values": {"r²SCAN_gap_without_the_coupling_eV": 3.54, "r²SCAN_gap_with_the_coupling_eV": 3.4, "valence_top_at": "Γ", "conduction_bottom_at": "Γ", "valence_spin_splitting_meV": 0, "valence_spin_splitting_coefficient_α_eV_Å": 0, "conduction_spin_splitting_meV": 0, "conduction_spin_splitting_coefficient_α_eV_Å": 0}, "structure": {"cell": {"a": 10.3, "b": 3.379, "c": 11.931}, "sites": [["Ba", "4c", 0.2464, 0.25, 0.1499], ["Lu", "4c", 0.0724, 0.25, 0.3897], ["Lu", "4c", 0.0781, 0.25, 0.8922], ["O", "4c", 0.07, 0.25, 0.5738], ["O", "4c", 0.2907, 0.25, 0.8461], ["O", "4c", 0.3865, 0.25, 0.5179], ["O", "4c", 0.4805, 0.25, 0.2825]], "relaxed_in": "r²SCAN", "starting_structure": "a calculated one from the Materials Project"}, "ground_state": {"method": "r²SCAN", "program": "dft", "energy_above_hull_meV_per_atom": 0, "magnetic_order": "none"}, "notes_on_the_results": {"notes": ["Without the coupling, the valence edge at Γ has three levels within 49 meV. With it, the second pair of levels there lies 50 meV lower than the first, and the third 102 meV lower. The closest fit to one threefold level has a split-off energy of 68 meV. That doesn't count as a value, since without the coupling another level lies only 12 meV beyond them, and may be among those pairs.", "Without the coupling, the conduction edge isn't a threefold level that lies clear of the other bands, so it gets no split-off energy.", "The remaining notes are on the crystal's structure and ground state.", "Learned potentials relaxed some other structures of this formula and put them higher, and DFT didn't calculate them, so one may still be lower."]}, "run_times": {"this_property": ["r²SCAN+SOC single point with band energies (28 atoms, 24 k-points, with a search for the band edges): 29 min on 16 vCPUs (AMD EPYC)."]}}